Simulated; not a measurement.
{"formula": "CuInZrSe3", "space_group": "Cmcm", "property": "large polarons", "method": {"name": "r²SCAN, by Fröhlich's model and Feynman's solution of it, from the band masses, the Born charges and the vibrations at Γ", "program": "dft", "known_error": "In our tests on six simple semiconductors and halides, the electrons' coupling lay within 20% of the value that follows from measurements in five (listed by Devreese, arXiv:cond-mat/0004497) and was half of it in CuCl (whose measured phonon we took from memory), and holes, edges of d or f bands and compounds of Pb, Bi or Po weren't tested."}, "notes": ["Spin–orbit coupling is left out. Where an edge is made of the levels of In or Se, other than s levels, it can change that carrier's mass severalfold, and the other values change with the mass.", "Masses are in electron masses, at the polar phonons' energy from each band edge, and α is the Fröhlich coupling. The model leaves out short-range forces, which can trap a carrier whatever its α.", "Here k is in the reciprocal vectors of the cell that is given.", "The remaining notes are on the crystal's structure and ground state.", "r²SCAN puts Cu's and Ag's filled d levels too high, so such a compound's gap is typically 0.6 to 1.1 eV too narrow, and can close."], "caution": "Some of these results are doubtful; see the notes after them.", "structure": {"cell": {"a": 3.845, "b": 14.425, "c": 10.137}, "sites": [["Cu", "4c", 0, 0.4647, 0.25], ["In", "4c", 0, 0.749, 0.25], ["Zr", "4a", 0, 0, 0], ["Se", "4c", 0, 0.0691, 0.25], ["Se", "8f", 0, 0.3716, 0.0532]], "relaxed_in": "r²SCAN", "starting_structure": "a calculated one from the Alexandria database"}, "values": {"electron_frohlich_coupling": 1.15, "electron_polaron_binding_meV": 22, "electron_polaron_mass_m_e": 0.6, "hole_frohlich_coupling": 0.783, "hole_polaron_binding_meV": 15, "hole_polaron_mass_m_e": 0.29, "mean_longitudinal_polar_phonon_meV": 19}, "ground_state": {"method": "r²SCAN", "program": "dft", "energy_above_hull_meV_per_atom": 51, "magnetic_order": "none"}, "notes_on_the_results": {"notes": ["ε∞ is 13.89 and ε₀ is 62.4, and 1/ε∞ − 1/ε₀, as a mean over directions, is 0.0557. The longitudinal polar modes that screen most lie between 11 and 29 meV.", "Electrons, at Γ: the conductivity mass is 0.47, and α uses ⟨√m⟩² = 0.55. Summed over the polar modes, α is 1.15, and with a mean phonon of 19 meV the length √(ħ/2mω) is 19.3 Å. The polaron is bound by 21.7 meV, and its mass is 0.60. With the band's anisotropy, the coupling is taken to add to the polaron's mass as α = 1.36 would in a round band. By direction and band, the masses run from about 0.28 to 2.0 or more, so one mass stands for them only roughly.", "Holes, at Γ: the conductivity mass is 0.25, and α uses ⟨√m⟩² = 0.27. Summed over the polar modes, α is 0.78, and with a mean phonon of 19 meV the length √(ħ/2mω) is 27.2 Å. The polaron is bound by 15.3 meV, and its mass is 0.29. Another valley at a point near k = (0.07, 1, 0), 0.07 eV further from the gap, is left out.", "With so narrow a calculated gap, ε∞ and a light band's mass can be far off, and the polarons' values with them."]}, "run_times": {"this_property": ["r²SCAN DFPT Γ-point phonons, permittivity and Born charges with their ground state (12 atoms, 144 k-points, further k-points of its own for the field's response): 4.4 min on 16 vCPUs (Intel Xeon).", "r²SCAN DFPT Γ-point phonons with their ground state (12 atoms, 600 k-points): 5.7 min on 16 vCPUs (Intel Xeon).", "r²SCAN single point with band energies (12 atoms, 96 k-points, bands at 56 k-points): 15 s on 16 vCPUs (Intel Xeon).", "r²SCAN single point with band energies, 6 runs (12 atoms, 96 k-points): from 19 s (bands at 4 k-points) to 32 s (bands at 10 k-points) on 4 vCPUs (Intel Xeon), summing to 2.4 min.", "Together these used 2.9 vCPU-hours."]}}